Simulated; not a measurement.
{"formula": "CsPbCl3", "space_group": "Pm-3m", "property": "formation and cohesive energy", "units": {"formation energy": "eV per atom", "cohesive energy": "eV per atom"}, "notes": ["These energies are for 0 K, without zero-point motion, and without spin–orbit coupling unless their method names it.", "The starting structure is a calculated one from the Materials Project, with 5 atoms in the primitive cell.", "A method without structure_from relaxed the crystal itself. Its time sums all of its runs on this crystal, with any search of magnetic orders. A method with structure_from starts from that ground state, whose runs its time leaves out, and so does one with relaxed_again_from, which then relaxes the crystal by its own method. Runs on elements and free atoms, which many crystals share, are mostly left out too. Machines differ, so like runs' times can differ severalfold. K-points are counted before symmetry."], "calculated": {"the local density approximation": [{"method": "LDA", "program": "our DFT code", "notes": ["Its PAW files were made for PBE, and in tests two programs' LDA formation energies typically differed by 0.01 eV per atom, and by 0.02 in oxides."], "values": {"formation energy": -1.652}, "vCPU_hours": 0.016, "longest_run": "Our DFT code, LDA relaxation (5 atoms, 54 k-points, 5 steps): 5 s on 4 vCPUs (AMD EPYC)"}], "GGAs": [{"method": "BLYP", "program": "our DFT code", "values": {"formation energy": -1.621}, "vCPU_hours": 0.026, "longest_run": "Our DFT code, BLYP relaxation (5 atoms, 54 k-points, 6 steps): 9 s on 4 vCPUs (Intel Xeon)"}, {"method": "PBE", "program": "VASP 6.6.1", "values": {"formation energy": -1.557}}, {"method": "PBE", "program": "our DFT code", "values": {"formation energy": -1.566}, "vCPU_hours": 0.03, "longest_run": "Our DFT code, PBE relaxation (5 atoms, 54 k-points, 5 steps): 14 s on 4 vCPUs (Intel Xeon)"}, {"method": "PBEsol", "program": "our DFT code", "values": {"formation energy": -1.55}, "vCPU_hours": 0.022, "longest_run": "Our DFT code, PBEsol single point with band energies (5 atoms, 54 k-points, bands at 36 k-points): 6 s on 4 vCPUs (Intel Xeon)"}, {"method": "PBEsol", "program": "VASP 6.6.1", "values": {"formation energy": -1.542}}, {"method": "revPBE", "program": "our DFT code", "values": {"formation energy": -1.518}, "vCPU_hours": 0.034, "longest_run": "Our DFT code, revPBE relaxation (5 atoms, 256 k-points, 3 steps): 14 s on 4 vCPUs (Intel Xeon)"}, {"method": "RPBE", "program": "our DFT code", "values": {"formation energy": -1.54}, "vCPU_hours": 0.022, "longest_run": "Our DFT code, RPBE relaxation (5 atoms, 54 k-points, 6 steps): 7 s on 4 vCPUs (AMD EPYC)"}], "GGAs with dispersion forces": [{"method": "BEEF-vdW", "program": "VASP 6.6.1", "values": {"formation energy": -1.709}}, {"method": "optB86b-vdW", "program": "VASP 6.6.1", "values": {"formation energy": -1.7}}, {"method": "optB88-vdW", "program": "VASP 6.6.1", "values": {"formation energy": -1.745}}, {"method": "PBE+D3", "program": "our DFT code", "values": {"formation energy": -1.651}, "vCPU_hours": 0.028, "longest_run": "Our DFT code, PBE+D3 relaxation (5 atoms, 256 k-points, 4 steps): 14 s on 4 vCPUs (Intel Xeon)"}, {"method": "rev-vdW-DF2", "program": "VASP 6.6.1", "values": {"formation energy": -1.665}}, {"method": "revPBE+D3", "program": "our DFT code", "values": {"formation energy": -1.667}, "vCPU_hours": 0.029, "longest_run": "Our DFT code, revPBE+D3 single point (5 atoms, 54 k-points, spin-polarised): 8 s on 4 vCPUs (Intel Xeon)"}, {"method": "rVV10", "program": "VASP 6.6.1", "values": {"formation energy": -1.695}}, {"method": "vdW-DF-cx", "program": "VASP 6.6.1", "values": {"formation energy": -1.654}}, {"method": "vdW-DF2", "program": "VASP 6.6.1", "values": {"formation energy": -1.798}}, {"method": "vdW-DF3-opt2", "program": "VASP 6.6.1", "values": {"formation energy": -1.68}}], "meta-GGAs": [{"method": "LAK", "program": "VASP 6.6.1", "values": {"formation energy": -1.874}}, {"method": "MS2", "program": "VASP 6.6.1", "values": {"formation energy": -1.596}}, {"method": "revTPSS", "program": "VASP 6.6.1", "notes": ["In our tests this functional took one or more elements, which it isn't run on, to energies that seem too low by over 0.1 eV per atom. A compound could do the same."], "values": {"formation energy": -1.546}}, {"method": "r²SCAN", "program": "our DFT code", "values": {"formation energy": -1.767, "cohesive energy": 3.25}, "vCPU_hours": 0.034, "longest_run": "Our DFT code, r²SCAN relaxation (5 atoms, 256 k-points, 4 steps): 9 s on 4 vCPUs (AMD EPYC)"}, {"method": "r²SCAN", "program": "VASP 6.6.1", "values": {"formation energy": -1.76, "cohesive energy": 3.23}}, {"method": "r²SCAN", "program": "ABINIT 10.8.3", "values": {"formation energy": -1.765}}, {"method": "r²SCAN+D3", "program": "our DFT code", "values": {"formation energy": -1.809}, "vCPU_hours": 0.034, "longest_run": "Our DFT code, r²SCAN+D3 relaxation (5 atoms, 256 k-points, 4 steps): 11 s on 4 vCPUs (AMD EPYC)"}, {"method": "r²SCAN+D4", "program": "our DFT code", "values": {"formation energy": -1.798}, "vCPU_hours": 0.043, "longest_run": "Our DFT code, r²SCAN+D4 relaxation (5 atoms, 54 k-points, 4 steps): 16 s on 4 vCPUs (Intel Xeon)"}, {"method": "r²SCAN+rVV10", "program": "our DFT code", "values": {"formation energy": -1.809, "cohesive energy": 3.37}, "vCPU_hours": 0.08, "longest_run": "Our DFT code, r²SCAN+rVV10 single point (5 atoms, 54 k-points, spin-polarised): 25 s on 4 vCPUs (Intel Xeon)"}, {"method": "r²SCAN-L", "program": "VASP 6.6.1", "notes": ["In our tests this functional took one or more elements, which it isn't run on, to energies that seem too low by over 0.1 eV per atom. A compound could do the same."], "values": {"formation energy": -1.722}}, {"method": "SCAN", "program": "VASP 6.6.1", "values": {"formation energy": -1.729}}, {"method": "r²SCAN+rVV10, corrected for spin–orbit coupling", "program": "our DFT code", "structure_from": "r²SCAN+rVV10", "spin_orbit_shift_from": {"formation energy": "r²SCAN+rVV10+SOC in our DFT code"}, "values": {"formation energy": -1.749}, "vCPU_hours": 0.072, "longest_run": "Our DFT code, r²SCAN+rVV10+SOC single point with band energies (5 atoms, 32 k-points, bands at 6 k-points): 13 s on 4 vCPUs (AMD EPYC)"}, {"method": "r²SCAN, corrected for spin–orbit coupling", "program": "our DFT code", "structure_from": "r²SCAN", "spin_orbit_shift_from": {"formation energy": "r²SCAN+SOC in our DFT code"}, "values": {"formation energy": -1.706}, "vCPU_hours": 0.054, "longest_run": "Our DFT code, r²SCAN+SOC single point with band energies (5 atoms, 32 k-points, with a search for the band edges over many further k-points): 10 s on 16 vCPUs (AMD EPYC)"}], "hybrid functionals": [{"method": "B3LYP", "program": "our DFT code", "values": {"formation energy": -1.701}, "vCPU_hours": 0.22, "longest_run": "Our DFT code, B3LYP relaxation (5 atoms, 32 k-points, 5 steps): 32 s on 16 vCPUs (AMD EPYC)"}, {"method": "HSE06", "program": "our DFT code", "values": {"formation energy": -1.617}, "vCPU_hours": 0.23, "longest_run": "Our DFT code, HSE06 relaxation (5 atoms, 32 k-points, 4 steps): 20 s on 16 vCPUs (AMD EPYC)"}, {"method": "HSE06", "program": "VASP 6.6.1", "values": {"formation energy": -1.615}}, {"method": "HSE06+D3", "program": "our DFT code", "values": {"formation energy": -1.712}, "vCPU_hours": 0.17, "longest_run": "Our DFT code, r²SCAN+rVV10 single point (5 atoms, 54 k-points, spin-polarised): 25 s on 4 vCPUs (Intel Xeon)"}, {"method": "HSEsol", "program": "our DFT code", "values": {"formation energy": -1.612}, "vCPU_hours": 0.23, "longest_run": "Our DFT code, HSEsol relaxation (5 atoms, 32 k-points, 4 steps): 26 s on 16 vCPUs (AMD EPYC)"}, {"method": "PBE0", "program": "our DFT code", "values": {"formation energy": -1.633}, "vCPU_hours": 0.14, "longest_run": "Our DFT code, PBE0 relaxation (5 atoms, 32 k-points, 4 steps): 18 s on 16 vCPUs (AMD EPYC)"}, {"method": "r²SCAN0", "program": "our DFT code", "values": {"formation energy": -1.773}, "vCPU_hours": 0.22, "longest_run": "Our DFT code, r²SCAN0 relaxation (5 atoms, 32 k-points, 3 steps): 28 s on 16 vCPUs (AMD EPYC)"}, {"method": "r²SCANh", "program": "our DFT code", "values": {"formation energy": -1.77}, "vCPU_hours": 0.13, "longest_run": "Our DFT code, r²SCANh relaxation (5 atoms, 32 k-points, 2 steps): 10 s on 16 vCPUs (AMD EPYC)"}, {"method": "HSE06, corrected for spin–orbit coupling", "program": "our DFT code", "structure_from": "HSE06", "spin_orbit_shift_from": {"formation energy": "r²SCAN+SOC in our DFT code"}, "values": {"formation energy": -1.555}, "vCPU_hours": 0.16, "longest_run": "Our DFT code, HSE06+SOC single point with band energies (5 atoms, 3×3×3 k-mesh, bands at 1 k-point): 22 s on 16 vCPUs (AMD EPYC)"}]}, "without_a_value": [{"methods": ["AM05 in VASP"], "why": "It ran, and gave no value of this that we count. Its report says: Elemental Cl couldn't be calculated in AM05, so there is no formation energy."}, {"methods": ["OFR2 in VASP"], "why": "Our set-up doesn't run it."}]}